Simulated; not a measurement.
{"series": "Knocking O, kicked with any ligands of its own, off fluorinated monoclinic HfO₂(001), with 7.6 bridging F per nm², along the normal, after a modification (added HF)", "what_changes": "the coverage, and with it the site", "about": "These values are gathered from the members' own records, and the series may have further members that aren't given here. A pair of members is compared in the methods that have both. The methods disagree on it if two put it in opposite orders, each by more than any stated margin, and it's otherwise too close to tell if one is within that margin. Signs are counted likewise. A percentage is null where the mean size is within the margin. Agreement between methods doesn't show that they're right.", "quantities": [{"quantity": "the least kick that takes it off, in eV", "methods_and_checks": ["Molecular dynamics in r²SCAN in VASP, on few k-points, with each threshold found to within 3%. Where surfaces are compared, each has one site, chosen for its few bonds to the host, and beside a foreign atom if any is. It needn't be the easiest site. A group's atoms all get the same velocity, and the threshold for a recoil of just one of them could be quite different. A sample was searched again in other functionals. Three thresholds in r²SCAN were checked against electron-beam damage. A threshold's largest part is the energy to free an atom, which was checked by 24 elements' cohesive energies, without zero-point or spin–orbit terms. In r²SCAN those are a mean of 0.36 eV (6%) off, and the differences between elements 0.51 eV (25%), of which 94% have the right sign. The three thresholds meet the marks that were set beforehand, and those differences miss theirs, of 20%. Neither check has a surface of this sort, so it's unchecked."], "members": [{"member": "none: O from atom 98, with 2 bonds to Hf", "r²SCAN": 10.4}, {"member": "1 in the cell, or 0.9 per nm²: OH from atom 98, with 2 bonds to Hf", "r²SCAN": 7.26}, {"member": "6 in the cell, or 5.7 per nm²: H₂O from atom 62, with 1 bond to Hf", "note": "Its own record lists doubts.", "r²SCAN": 1.5}]}, {"quantity": "the frozen removal energy, in eV", "methods_and_checks": ["In VASP, on few k-points. The energy to take the kicked atoms far away with every atom frozen, theirs and the slab's, as single points on the r²SCAN structure. The slab and the free atoms are each neutral, and each the lowest that a few starting spins led to. The other methods start from r²SCAN's electronic states, and only rVV10 has long-range dispersion. Nothing relaxes, so it's more than a desorption energy. It can't be measured."], "members": [{"member": "none: O from atom 98, with 2 bonds to Hf", "r²SCAN": 9.79, "r²SCAN+rVV10": 9.86, "PBEsol": 10.14, "RPBE": 9.17, "HSE06": 9.47}, {"member": "1 in the cell, or 0.9 per nm²: OH from atom 98, with 2 bonds to Hf", "r²SCAN": 6.43, "r²SCAN+rVV10": 6.55, "PBEsol": 6.68, "RPBE": 5.71, "HSE06": 6.28}, {"member": "6 in the cell, or 5.7 per nm²: H₂O from atom 62, with 1 bond to Hf", "note": "Its own record lists doubts.", "r²SCAN": 1.76, "r²SCAN+rVV10": 1.93, "PBEsol": 1.69, "RPBE": 0.92, "HSE06": 1.55}], "agreement": {"margin": 0.1, "all methods": {"on_each_member's_sign": {"agree": 3, "disagree": 0}, "on_each_pair's_order": {"agree": 3, "disagree": 0}}, "r²SCAN+rVV10 against r²SCAN": {"on_each_member's_sign": {"agree": 3, "disagree": 0}, "on_each_pair's_order": {"agree": 3, "disagree": 0}, "mean_difference": 0.12, "mean_absolute_difference_as_percent_of_the_mean_size": 2.0, "mean_absolute_difference_in_changes_between_members_as_percent_of_their_mean_size": 1.2}, "PBEsol against r²SCAN": {"on_each_member's_sign": {"agree": 3, "disagree": 0}, "on_each_pair's_order": {"agree": 3, "disagree": 0}, "mean_difference": 0.177, "mean_absolute_difference_as_percent_of_the_mean_size": 3.7, "mean_absolute_difference_in_changes_between_members_as_percent_of_their_mean_size": 5.2}, "RPBE against r²SCAN": {"on_each_member's_sign": {"agree": 3, "disagree": 0}, "on_each_pair's_order": {"agree": 3, "disagree": 0}, "mean_difference": -0.727, "mean_absolute_difference_as_percent_of_the_mean_size": 12.1, "mean_absolute_difference_in_changes_between_members_as_percent_of_their_mean_size": 2.7}, "HSE06 against r²SCAN": {"on_each_member's_sign": {"agree": 3, "disagree": 0}, "on_each_pair's_order": {"agree": 3, "disagree": 0}, "mean_difference": -0.227, "mean_absolute_difference_as_percent_of_the_mean_size": 3.8, "mean_absolute_difference_in_changes_between_members_as_percent_of_their_mean_size": 2.1}}}]}